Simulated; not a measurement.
{"material": "amorphous Al₁O₁.₂₉N₀.₁₄ on InGaAs₂", "family": "amorphous insulators on silicon, germanium and other cubic channels", "design": {"channel": "InGaAs2", "host": "Al", "guest": "Al", "share": 0.3, "nitrogen": 0.1}, "what": "one periodic stack of amorphous Al₁O₁.₂₉N₀.₁₄ and InGaAs₂(001), with two interfaces", "formula": "Al71Ga24In24As40N11O102", "method": "A stack is periodic, with two abrupt interfaces on InGaAs₂(001), and has no native oxide, interlayer, hydrogen or fixed charge. Both of the channel's faces end in Ga and In. The insulator has just enough extra anions to take the electrons of the faces' cut bonds. The channel is an unstrained, ordered cell of eight atoms, and not a random alloy. The insulator was melted and quenched between the faces by the learned potential PET-MAD, with every mass set to 25 u, under restraints that keep the channel whole, its back bonds free of anions, the anions apart and the film unpolarised. Then r²SCAN relaxed it for up to about eight steps at one k-point, with the channel's inner planes held, and lined up the two sides by the potentials at their atoms. The insulator's edges are medians over 6 cells of the glass alone, which PET-MAD quenched and r²SCAN relaxed. They are from PBE0 with 1/ε∞ of exact exchange, in one snapshot of PET-MAD's zero-point and 300 K vibrations. The channel's edges are HSE06's at r²SCAN's lattice, with the valence edge raised as spin–orbit coupling raises r²SCAN's. The code is our DFT code, but for the channel's lattice and spin–orbit shift and the glass's ε∞, which are VASP's.", "check_against_measurements": {"summary": "This method failed its check, against internal photoemission from one group on 12 channels and photoemission from seven groups on silicon. Between channels, a change in the insulator's conduction edge over the channel's valence edge was 0.68 eV off (root mean square), where 0.5 was allowed and predicting no change gives 0.70. A change of insulator was 0.69 eV off for electrons, against 0.64, and 0.87 for holes, against 0.92. Without silica, both were about twice as far off as predicting no change. Against internal photoemission, the conduction edges of insulators other than silica lay 0.5 eV too low on silicon, on average, and 0.5 eV too high on germanium. Barriers for holes were 0.7 eV too high on average, and Al₂O₃'s and HfO₂'s on silicon 0.9 to 2.3 eV too high. Nine of the alloy channels weren't compared, SiGe among them. The channel's gap, which the barrier for electrons subtracts, is unchecked, as are the density, the permittivity and the bonds.", "properties": {}}, "caveats": ["The potential feels no long-range field, and it sets where the ions near the interface end up, and so the interface's dipole. Melting eight pairs again in r²SCAN moved their mean barriers by up to 0.7 eV, and the standard errors leave that out.", "A stack has a gap if r²SCAN gives it over 0.3 eV at its one k-point. The others are averaged in, and the mean is unsound if they are the majority.", "By our own rule, a cell is partly crystallised if its cations' strongest Bragg peak is over half a perfect crystal's. Glassy ones have 0.15 to 0.4 of it, and some lie between.", "The hybrid's gaps of these glasses can miss those of real films by about 2 eV either way. Silica's is 9.9 eV against a measured 8.9 (Afanas'ev and Stesmans, 2000)."], "against_photoemission": "This very pair wasn't compared. In the check's Al₂O₃ on InGaAs₂, the insulator's conduction edge over the channel's valence edge is 0.27 eV below one group's measured value, and the barrier for holes is 1.33 eV above what follows from that group's gap of the insulator. Nitrogen moves the valence edge, and this design may miss by another amount.", "this_stack": {"electron_barrier_ev": 2.573, "hole_barrier_ev": 3.384, "r2scan_gap_at_one_k_point_ev": 1.454}, "mean_of_all_stacks": {"electron_barrier_ev": 2.822, "hole_barrier_ev": 3.137, "percent_with_a_gap": 100.0}, "partly_crystallised": false, "strongest_bragg_peak_of_the_cations": 0.15, "mean_atom_of_the_channel_faces": {"bonds_to_insulator_anions": 2.0, "bonds_to_insulator_cations": 0.5, "bonds_along_the_face": 0.0, "share_with_under_four_bonds": 0.062}, "largest_force_left_ev_angstrom": 0.068, "quench_ps": 13.8, "structure_from_learned_potential": {"lattice_angstrom": [[11.782, 0.0, 0.0], [0.0, 11.782, 0.0], [0.0, 0.0, 33.126]], "sites_fractional": [["Ga", 0.0098, 0.9866, 0.4466], ["In", 0.2158, 0.2419, 0.4485], ["Ga", 0.0143, 0.5487, 0.4518], ["In", 0.2558, 0.7315, 0.4305], ["Ga", 0.5304, 0.0499, 0.445], ["In", 0.7843, 0.2426, 0.4481], ["Ga", 0.5429, 0.5228, 0.4374], ["In", 0.7409, 0.7327, 0.4459], ["As", 0.109, 0.3909, 0.4049], ["As", 0.3831, 0.1422, 0.4033], ["As", 0.1198, 0.8748, 0.3975], ["As", 0.4081, 0.6247, 0.3923], ["As", 0.6454, 0.3725, 0.4021], ["As", 0.9007, 0.1184, 0.399], ["As", 0.6147, 0.8812, 0.4057], ["As", 0.894, 0.6403, 0.3992], ["Ga", 0.0043, 0.2556, 0.3567], ["In", 0.2583, 0.0073, 0.3565], ["Ga", 0.0032, 0.7571, 0.3532], ["In", 0.2515, 0.4972, 0.3564], ["Ga", 0.5079, 0.2571, 0.3573], ["In", 0.7515, 0.0015, 0.3577], ["Ga", 0.5086, 0.7636, 0.354], ["In", 0.7618, 0.5073, 0.3555], ["As", 0.1151, 0.125, 0.3112], ["As", 0.385, 0.375, 0.3112], ["As", 0.1151, 0.625, 0.3112], ["As", 0.385, 0.875, 0.3112], ["As", 0.6151, 0.125, 0.3112], ["As", 0.885, 0.375, 0.3112], ["As", 0.6151, 0.625, 0.3112], ["As", 0.885, 0.875, 0.3112], ["Ga", 0.0, 0.0, 0.2667], ["In", 0.25, 0.25, 0.2667], ["Ga", 0.0, 0.5, 0.2667], ["In", 0.25, 0.75, 0.2667], ["Ga", 0.5, 0.0, 0.2667], ["In", 0.75, 0.25, 0.2667], ["Ga", 0.5, 0.5, 0.2667], ["In", 0.75, 0.75, 0.2667], ["As", 0.1151, 0.375, 0.2223], ["As", 0.385, 0.125, 0.2223], ["As", 0.1151, 0.875, 0.2223], ["As", 0.385, 0.625, 0.2223], ["As", 0.6151, 0.375, 0.2223], ["As", 0.885, 0.125, 0.2223], ["As", 0.6151, 0.875, 0.2223], ["As", 0.885, 0.625, 0.2223], ["Ga", 0.0, 0.25, 0.1778], ["In", 0.25, 0.0, 0.1778], ["Ga", 0.0, 0.75, 0.1778], ["In", 0.25, 0.5, 0.1778], ["Ga", 0.5, 0.25, 0.1778], ["In", 0.75, 0.0, 0.1778], ["Ga", 0.5, 0.75, 0.1778], ["In", 0.75, 0.5, 0.1778], ["As", 0.1151, 0.125, 0.1334], ["As", 0.385, 0.375, 0.1334], ["As", 0.1151, 0.625, 0.1334], ["As", 0.385, 0.875, 0.1334], ["As", 0.6151, 0.125, 0.1334], ["As", 0.885, 0.375, 0.1334], ["As", 0.6151, 0.625, 0.1334], ["As", 0.885, 0.875, 0.1334], ["Ga", 0.9987, 0.003, 0.0922], ["In", 0.2501, 0.2532, 0.086], ["Ga", 0.9957, 0.5029, 0.091], ["In", 0.2546, 0.7498, 0.0895], ["Ga", 0.5022, 0.9993, 0.0859], ["In", 0.7423, 0.256, 0.0876], ["Ga", 0.503, 0.4922, 0.0881], ["In", 0.7434, 0.7571, 0.087], ["As", 0.1041, 0.3873, 0.0447], ["As", 0.3805, 0.1186, 0.0396], ["As", 0.1272, 0.8965, 0.0499], ["As", 0.3845, 0.6179, 0.0476], ["As", 0.6238, 0.3838, 0.0378], ["As", 0.886, 0.1251, 0.0475], ["As", 0.6137, 0.8759, 0.0356], ["As", 0.889, 0.6305, 0.0447], ["Ga", 0.001, 0.2472, 0.0032], ["In", 0.2044, 0.0408, 0.9945], ["Ga", 0.0201, 0.7614, 0.0111], ["In", 0.2169, 0.5368, 0.0033], ["Ga", 0.5035, 0.2424, 0.9997], ["In", 0.7936, 0.977, 0.999], ["Ga", 0.491, 0.7282, 0.9959], ["In", 0.7423, 0.5631, 0.991], ["Al", 0.8787, 0.9525, 0.7094], ["Al", 0.597, 0.9792, 0.7606], ["O", 0.7544, 0.301, 0.6016], ["O", 0.8839, 0.2268, 0.501], ["N", 0.7697, 0.235, 0.899], ["O", 0.2998, 0.803, 0.6342], ["O", 0.9955, 0.8583, 0.8943], ["O", 0.6763, 0.69, 0.5657], ["Al", 0.9909, 0.949, 0.7946], ["Al", 0.9763, 0.9287, 0.9411], ["Al", 0.8419, 0.8596, 0.5227], ["O", 0.1073, 0.702, 0.6002], ["O", 0.5675, 0.3227, 0.7604], ["N", 0.9965, 0.1122, 0.5586], ["N", 0.3552, 0.3172, 0.7856], ["Al", 0.0994, 0.339, 0.8613], ["O", 0.0052, 0.8915, 0.6907], ["O", 0.1264, 0.9552, 0.9427], ["O", 0.9034, 0.5808, 0.5725], ["O", 0.7022, 0.1843, 0.5442], ["O", 0.3826, 0.1363, 0.8484], ["N", 0.4304, 0.668, 0.6885], ["Al", 0.2291, 0.3948, 0.7363], ["Al", 0.2411, 0.3205, 0.5356], ["O", 0.336, 0.1935, 0.562], ["O", 0.4969, 0.5472, 0.5365], ["O", 0.8864, 0.6455, 0.8628], ["O", 0.1284, 0.6477, 0.4726], ["Al", 0.5765, 0.5993, 0.6877], ["O", 0.6724, 0.1069, 0.461], ["O", 0.455, 0.6813, 0.7612], ["Al", 0.0257, 0.1775, 0.5064], ["O", 0.8851, 0.0442, 0.9443], ["O", 0.6384, 0.3892, 0.9402], ["O", 0.6373, 0.6059, 0.4734], ["Al", 0.5888, 0.6602, 0.5232], ["O", 0.157, 0.9869, 0.8522], ["O", 0.338, 0.274, 0.4934], ["O", 0.2637, 0.0732, 0.7782], ["Al", 0.0851, 0.5813, 0.7438], ["Al", 0.1409, 0.8663, 0.7186], ["O", 0.0875, 0.7129, 0.7161], ["Al", 0.5931, 0.6219, 0.7804], ["Al", 0.83, 0.5717, 0.5242], ["O", 0.3514, 0.0318, 0.6388], ["Al", 0.2592, 0.9215, 0.7867], ["O", 0.7661, 0.8609, 0.878], ["Al", 0.8987, 0.1787, 0.9202], ["O", 0.9121, 0.8334, 0.8123], ["Al", 0.0336, 0.952, 0.5618], ["Al", 0.678, 0.3962, 0.7349], ["Al", 0.6999, 0.2187, 0.8518], ["Al", 0.082, 0.117, 0.8515], ["O", 0.9022, 0.0129, 0.7568], ["O", 0.0985, 0.1036, 0.4676], ["Al", 0.4318, 0.7919, 0.7238], ["O", 0.5576, 0.8803, 0.6293], ["Al", 0.8172, 0.5705, 0.7529], ["Al", 0.431, 0.3018, 0.7373], ["O", 0.3153, 0.4489, 0.5409], ["O", 0.1143, 0.902, 0.771], ["O", 0.1368, 0.6962, 0.9814], ["O", 0.1874, 0.0111, 0.6971], ["O", 0.1223, 0.2903, 0.5062], ["O", 0.5505, 0.8957, 0.7162], ["O", 0.9002, 0.7194, 0.6428], ["Al", 0.311, 0.4876, 0.9034], ["O", 0.5211, 0.9106, 0.8634], ["Al", 0.5657, 0.5219, 0.9321], ["N", 0.5873, 0.6243, 0.9713], ["O", 0.5547, 0.7139, 0.8255], ["O", 0.5041, 0.07, 0.505], ["O", 0.5726, 0.1016, 0.664], ["Al", 0.9986, 0.5845, 0.8309], ["O", 0.2872, 0.574, 0.9469], ["O", 0.1288, 0.9411, 0.6069], ["O", 0.9463, 0.3227, 0.5797], ["O", 0.162, 0.2298, 0.8302], ["O", 0.3137, 0.8186, 0.8221], ["Al", 0.4353, 0.4124, 0.6445], ["O", 0.6371, 0.079, 0.8444], ["N", 0.3693, 0.4211, 0.7073], ["Al", 0.802, 0.6149, 0.6577], ["O", 0.965, 0.5903, 0.7775], ["O", 0.1604, 0.2476, 0.7278], ["O", 0.7661, 0.011, 0.6804], ["O", 0.7826, 0.4419, 0.8435], ["O", 0.5366, 0.5043, 0.8103], ["Al", 0.7384, 0.1602, 0.7035], ["O", 0.1308, 0.8504, 0.5399], ["Al", 0.371, 0.5718, 0.73], ["Al", 0.7836, 0.3568, 0.9322], ["N", 0.0353, 0.2065, 0.8936], ["Al", 0.5369, 0.308, 0.9106], ["Al", 0.7756, 0.5476, 0.879], ["O", 0.9682, 0.0754, 0.8209], ["O", 0.788, 0.2321, 0.8092], ["O", 0.3852, 0.1668, 0.7141], ["O", 0.352, 0.9009, 0.5669], ["Al", 0.8496, 0.215, 0.5555], ["Al", 0.845, 0.4364, 0.5885], ["Al", 0.4344, 0.193, 0.5224], ["Al", 0.6417, 0.3272, 0.5622], ["O", 0.6655, 0.6817, 0.6543], ["O", 0.4729, 0.9607, 0.7923], ["O", 0.9229, 0.8441, 0.5686], ["O", 0.875, 0.6085, 0.7049], ["Al", 0.4078, 0.9022, 0.615], ["O", 0.529, 0.3119, 0.5257], ["O", 0.6237, 0.5751, 0.8861], ["Al", 0.4895, 0.0461, 0.8415], ["O", 0.7451, 0.6691, 0.7864], ["Al", 0.1444, 0.2598, 0.9298], ["Al", 0.1443, 0.8972, 0.8932], ["N", 0.1363, 0.1975, 0.9788], ["O", 0.1754, 0.3222, 0.5844], ["Al", 0.8895, 0.7956, 0.8644], ["N", 0.357, 0.593, 0.8654], ["Al", 0.7958, 0.8055, 0.7791], ["O", 0.3515, 0.5244, 0.6202], ["Al", 0.9635, 0.7102, 0.5937], ["Al", 0.4997, 0.3597, 0.8089], ["Al", 0.8699, 0.3686, 0.8096], ["O", 0.1536, 0.1614, 0.6294], ["Al", 0.1796, 0.7358, 0.5117], ["O", 0.4222, 0.4623, 0.4606], ["O", 0.6886, 0.9013, 0.7947], ["Al", 0.2021, 0.8112, 0.5889], ["O", 0.3775, 0.268, 0.6424], ["Al", 0.2435, 0.1224, 0.7283], ["O", 0.4639, 0.693, 0.5991], ["O", 0.7873, 0.4819, 0.6365], ["Al", 0.9492, 0.7442, 0.6945], ["O", 0.9118, 0.5046, 0.4877], ["O", 0.818, 0.7191, 0.5037], ["Al", 0.3834, 0.8126, 0.526], ["O", 0.8164, 0.5052, 0.9299], ["O", 0.2279, 0.7773, 0.8995], ["N", 0.6505, 0.5516, 0.7326], ["O", 0.9452, 0.9311, 0.4923], ["Al", 0.4332, 0.1409, 0.664], ["Al", 0.67, 0.9294, 0.8498], ["Al", 0.6604, 0.0684, 0.5135], ["O", 0.6952, 0.3034, 0.6904], ["Al", 0.2599, 0.7229, 0.9487], ["O", 0.288, 0.8122, 0.4847], ["O", 0.4948, 0.2103, 0.947], ["Al", 0.6718, 0.374, 0.6412], ["O", 0.8862, 0.2025, 0.7208], ["Al", 0.2962, 0.1951, 0.812], ["Al", 0.0107, 0.2979, 0.733], ["O", 0.7252, 0.9456, 0.5263], ["O", 0.978, 0.2791, 0.7836], ["O", 0.9177, 0.8474, 0.9799], ["O", 0.552, 0.3579, 0.6057], ["O", 0.2978, 0.8534, 0.7369], ["O", 0.005, 0.4343, 0.838], ["N", 0.2, 0.3781, 0.9013], ["Al", 0.1927, 0.0232, 0.6437], ["Al", 0.0588, 0.2287, 0.5908], ["O", 0.4502, 0.4333, 0.9145], ["O", 0.5637, 0.4687, 0.6642], ["O", 0.5631, 0.297, 0.8551], ["O", 0.8112, 0.4201, 0.7608], ["O", 0.5161, 0.7818, 0.5115], ["O", 0.2338, 0.5511, 0.7521], ["Al", 0.6045, 0.7366, 0.6077], ["Al", 0.6186, 0.9629, 0.6708], ["Al", 0.4632, 0.8277, 0.8236], ["Al", 0.2747, 0.2316, 0.6074], ["Al", 0.5047, 0.593, 0.8527], ["Al", 0.3741, 0.5708, 0.5671], ["O", 0.8959, 0.2871, 0.9619], ["O", 0.6645, 0.0988, 0.744], ["O", 0.8357, 0.816, 0.7275], ["O", 0.0755, 0.4355, 0.7255], ["O", 0.2892, 0.6918, 0.5486], ["Al", 0.368, 0.668, 0.6391], ["O", 0.1196, 0.663, 0.836], ["Al", 0.2531, 0.698, 0.8525], ["O", 0.7466, 0.4468, 0.5457], ["Al", 0.889, 0.1544, 0.7799], ["Al", 0.4376, 0.4257, 0.5097], ["O", 0.3712, 0.795, 0.9709]]}, "structure_after_r2scan": {"lattice_angstrom": [[11.782, 0.0, 0.0], [0.0, 11.782, 0.0], [0.0, 0.0, 33.126]], "sites_fractional": [["Ga", 0.9958, 0.9749, 0.4444], ["In", 0.1998, 0.2266, 0.4486], ["Ga", 0.0048, 0.5385, 0.4506], ["In", 0.2469, 0.7264, 0.4319], ["Ga", 0.5213, 0.0423, 0.4428], ["In", 0.7751, 0.2362, 0.4487], ["Ga", 0.5291, 0.518, 0.4372], ["In", 0.7336, 0.7227, 0.4465], ["As", 0.1032, 0.3839, 0.405], ["As", 0.3765, 0.1404, 0.4028], ["As", 0.1155, 0.8696, 0.3967], ["As", 0.4012, 0.6257, 0.3926], ["As", 0.6379, 0.3687, 0.4032], ["As", 0.8952, 0.1169, 0.3986], ["As", 0.6112, 0.8748, 0.4056], ["As", 0.8879, 0.6366, 0.399], ["Ga", 0.001, 0.2531, 0.3563], ["In", 0.2553, 0.0037, 0.3564], ["Ga", 0.9995, 0.7526, 0.3529], ["In", 0.2481, 0.4932, 0.3573], ["Ga", 0.5046, 0.2554, 0.3574], ["In", 0.7476, 0.9978, 0.3577], ["Ga", 0.5065, 0.7611, 0.3538], ["In", 0.7566, 0.5017, 0.3561], ["As", 0.1151, 0.125, 0.3112], ["As", 0.385, 0.375, 0.3112], ["As", 0.1151, 0.625, 0.3112], ["As", 0.385, 0.875, 0.3112], ["As", 0.6151, 0.125, 0.3112], ["As", 0.885, 0.375, 0.3112], ["As", 0.6151, 0.625, 0.3112], ["As", 0.885, 0.875, 0.3112], ["Ga", 0.0, 0.0, 0.2667], ["In", 0.25, 0.25, 0.2667], ["Ga", 0.0, 0.5, 0.2667], ["In", 0.25, 0.75, 0.2667], ["Ga", 0.5, 0.0, 0.2667], ["In", 0.75, 0.25, 0.2667], ["Ga", 0.5, 0.5, 0.2667], ["In", 0.75, 0.75, 0.2667], ["As", 0.1151, 0.375, 0.2223], ["As", 0.385, 0.125, 0.2223], ["As", 0.1151, 0.875, 0.2223], ["As", 0.385, 0.625, 0.2223], ["As", 0.6151, 0.375, 0.2223], ["As", 0.885, 0.125, 0.2223], ["As", 0.6151, 0.875, 0.2223], ["As", 0.885, 0.625, 0.2223], ["Ga", 0.0, 0.25, 0.1778], ["In", 0.25, 0.0, 0.1778], ["Ga", 0.0, 0.75, 0.1778], ["In", 0.25, 0.5, 0.1778], ["Ga", 0.5, 0.25, 0.1778], ["In", 0.75, 0.0, 0.1778], ["Ga", 0.5, 0.75, 0.1778], ["In", 0.75, 0.5, 0.1778], ["As", 0.1151, 0.125, 0.1334], ["As", 0.385, 0.375, 0.1334], ["As", 0.1151, 0.625, 0.1334], ["As", 0.385, 0.875, 0.1334], ["As", 0.6151, 0.125, 0.1334], ["As", 0.885, 0.375, 0.1334], ["As", 0.6151, 0.625, 0.1334], ["As", 0.885, 0.875, 0.1334], ["Ga", 0.9993, 0.0017, 0.0922], ["In", 0.2497, 0.2509, 0.0864], ["Ga", 0.9955, 0.5012, 0.091], ["In", 0.2548, 0.749, 0.0899], ["Ga", 0.5005, 0.9977, 0.0862], ["In", 0.7431, 0.2548, 0.0879], ["Ga", 0.5025, 0.4921, 0.0882], ["In", 0.7422, 0.7561, 0.087], ["As", 0.0993, 0.3792, 0.0452], ["As", 0.3706, 0.1085, 0.0406], ["As", 0.123, 0.8892, 0.0497], ["As", 0.3789, 0.6134, 0.0478], ["As", 0.6195, 0.3783, 0.0379], ["As", 0.8817, 0.1187, 0.0484], ["As", 0.6044, 0.8688, 0.036], ["As", 0.8804, 0.621, 0.0453], ["Ga", 0.9932, 0.2394, 0.0037], ["In", 0.1926, 0.0295, 0.9928], ["Ga", 0.012, 0.7516, 0.0132], ["In", 0.2097, 0.5296, 0.0048], ["Ga", 0.4941, 0.2338, 0.0026], ["In", 0.7829, 0.969, 0.002], ["Ga", 0.4801, 0.7189, 0.9942], ["In", 0.7316, 0.5509, 0.9916], ["Al", 0.8545, 0.9405, 0.713], ["Al", 0.5716, 0.9547, 0.7642], ["O", 0.74, 0.2838, 0.5999], ["O", 0.8703, 0.214, 0.5024], ["N", 0.7539, 0.218, 0.902], ["O", 0.2773, 0.7835, 0.6352], ["O", 0.9713, 0.8317, 0.8984], ["O", 0.6525, 0.6818, 0.5671], ["Al", 0.9766, 0.9317, 0.8018], ["Al", 0.9592, 0.9134, 0.943], ["Al", 0.8276, 0.8449, 0.5212], ["O", 0.0817, 0.6885, 0.6015], ["O", 0.5452, 0.3035, 0.7602], ["N", 0.9792, 0.0979, 0.5599], ["N", 0.3563, 0.2729, 0.797], ["Al", 0.0822, 0.3205, 0.8605], ["O", 0.9762, 0.8788, 0.6908], ["O", 0.1083, 0.944, 0.9405], ["O", 0.8844, 0.5656, 0.5724], ["O", 0.6878, 0.1682, 0.5432], ["O", 0.3414, 0.0867, 0.8572], ["N", 0.3998, 0.6397, 0.6892], ["Al", 0.181, 0.3804, 0.7277], ["Al", 0.2267, 0.3071, 0.5353], ["O", 0.3279, 0.1767, 0.5617], ["O", 0.4789, 0.5368, 0.5348], ["O", 0.8653, 0.6247, 0.8629], ["O", 0.115, 0.6412, 0.4721], ["Al", 0.5452, 0.5718, 0.6878], ["O", 0.6615, 0.101, 0.4597], ["O", 0.4229, 0.6502, 0.7618], ["Al", 0.0107, 0.1623, 0.5072], ["O", 0.8699, 0.0301, 0.9465], ["O", 0.6214, 0.3749, 0.9423], ["O", 0.6229, 0.6005, 0.4736], ["Al", 0.571, 0.6527, 0.5233], ["O", 0.1046, 0.9572, 0.8483], ["O", 0.3226, 0.261, 0.4931], ["O", 0.2387, 0.0493, 0.7801], ["Al", 0.0409, 0.562, 0.7393], ["Al", 0.11, 0.8473, 0.7192], ["O", 0.0542, 0.6969, 0.7145], ["Al", 0.5664, 0.5982, 0.7803], ["Al", 0.8193, 0.5533, 0.5228], ["O", 0.3281, 0.0177, 0.6416], ["Al", 0.2352, 0.8967, 0.7852], ["O", 0.7424, 0.8355, 0.8811], ["Al", 0.8833, 0.1649, 0.923], ["O", 0.8899, 0.8144, 0.8152], ["Al", 0.015, 0.9399, 0.5668], ["Al", 0.6524, 0.3743, 0.7339], ["Al", 0.6803, 0.1917, 0.8562], ["Al", 0.0492, 0.0998, 0.8529], ["O", 0.8875, 0.9931, 0.7606], ["O", 0.0838, 0.0875, 0.4688], ["Al", 0.4038, 0.7637, 0.7248], ["O", 0.5312, 0.862, 0.6324], ["Al", 0.7874, 0.5505, 0.7528], ["Al", 0.3983, 0.2816, 0.7446], ["O", 0.2986, 0.4369, 0.5388], ["O", 0.0889, 0.8799, 0.7715], ["O", 0.1276, 0.6863, 0.9829], ["O", 0.16, 0.9949, 0.6997], ["O", 0.107, 0.2748, 0.5069], ["O", 0.524, 0.8695, 0.7195], ["O", 0.869, 0.7043, 0.6426], ["Al", 0.2939, 0.4715, 0.9035], ["O", 0.4978, 0.8829, 0.8669], ["Al", 0.5495, 0.5084, 0.9333], ["N", 0.5767, 0.6124, 0.9717], ["O", 0.5287, 0.6928, 0.8243], ["O", 0.4917, 0.0578, 0.5027], ["O", 0.5485, 0.0821, 0.6698], ["Al", 0.9751, 0.5627, 0.8303], ["O", 0.2706, 0.559, 0.947], ["O", 0.1075, 0.9246, 0.6106], ["O", 0.9335, 0.3103, 0.5814], ["O", 0.137, 0.2039, 0.8304], ["O", 0.2874, 0.7981, 0.8222], ["Al", 0.4259, 0.3903, 0.6327], ["O", 0.612, 0.0543, 0.8503], ["N", 0.3324, 0.3961, 0.7158], ["Al", 0.7739, 0.5972, 0.6585], ["O", 0.9348, 0.5696, 0.7775], ["O", 0.1262, 0.2304, 0.7283], ["O", 0.739, 0.9888, 0.6825], ["O", 0.762, 0.4259, 0.8432], ["O", 0.5201, 0.4797, 0.8123], ["Al", 0.7032, 0.1361, 0.7041], ["O", 0.1096, 0.8415, 0.542], ["Al", 0.3342, 0.5463, 0.7321], ["Al", 0.7672, 0.3415, 0.9342], ["N", 0.0178, 0.1922, 0.8955], ["Al", 0.5193, 0.2935, 0.9137], ["Al", 0.7549, 0.5292, 0.8792], ["O", 0.9287, 0.0594, 0.826], ["O", 0.7569, 0.2124, 0.8113], ["O", 0.3523, 0.1518, 0.7165], ["O", 0.331, 0.8888, 0.5695], ["Al", 0.8345, 0.2006, 0.557], ["Al", 0.8291, 0.4219, 0.5886], ["Al", 0.4219, 0.1798, 0.5208], ["Al", 0.6307, 0.3119, 0.5583], ["O", 0.635, 0.6574, 0.6551], ["O", 0.4496, 0.9397, 0.7962], ["O", 0.9025, 0.8333, 0.5688], ["O", 0.849, 0.593, 0.7053], ["Al", 0.383, 0.8869, 0.6179], ["O", 0.516, 0.3004, 0.5227], ["O", 0.6044, 0.5585, 0.8865], ["Al", 0.4638, 0.0205, 0.8472], ["O", 0.7179, 0.6504, 0.7858], ["Al", 0.1311, 0.246, 0.9293], ["Al", 0.1168, 0.8754, 0.8924], ["N", 0.128, 0.1884, 0.979], ["O", 0.1658, 0.3024, 0.5845], ["Al", 0.8668, 0.7736, 0.8668], ["N", 0.3371, 0.5776, 0.8655], ["Al", 0.7745, 0.7864, 0.7814], ["O", 0.3326, 0.5035, 0.617], ["Al", 0.9381, 0.6969, 0.5944], ["Al", 0.4918, 0.3318, 0.8124], ["Al", 0.8429, 0.3473, 0.8095], ["O", 0.1364, 0.1461, 0.6301], ["Al", 0.1586, 0.7313, 0.5116], ["O", 0.409, 0.4502, 0.4585], ["O", 0.6663, 0.8805, 0.798], ["Al", 0.1795, 0.795, 0.5905], ["O", 0.3651, 0.2513, 0.6415], ["Al", 0.2129, 0.106, 0.7316], ["O", 0.4396, 0.6748, 0.5993], ["O", 0.7653, 0.4644, 0.6362], ["Al", 0.917, 0.7334, 0.6943], ["O", 0.9015, 0.4897, 0.4858], ["O", 0.8037, 0.701, 0.5053], ["Al", 0.3627, 0.806, 0.5273], ["O", 0.7984, 0.4898, 0.9302], ["O", 0.2064, 0.7605, 0.899], ["N", 0.6249, 0.5297, 0.7321], ["O", 0.9218, 0.9037, 0.4849], ["Al", 0.4096, 0.1264, 0.6683], ["Al", 0.6459, 0.9037, 0.8531], ["Al", 0.6473, 0.0549, 0.5113], ["O", 0.6713, 0.2819, 0.6891], ["Al", 0.2462, 0.7089, 0.9478], ["O", 0.267, 0.8108, 0.4862], ["O", 0.4771, 0.1974, 0.9506], ["Al", 0.6545, 0.3535, 0.6402], ["O", 0.853, 0.1765, 0.7203], ["Al", 0.2761, 0.1612, 0.8183], ["Al", 0.9713, 0.2739, 0.7324], ["O", 0.7105, 0.9306, 0.5231], ["O", 0.947, 0.2549, 0.7835], ["O", 0.9065, 0.8388, 0.9843], ["O", 0.5403, 0.3426, 0.6009], ["O", 0.2711, 0.8289, 0.7363], ["O", 0.9848, 0.4124, 0.8368], ["N", 0.1845, 0.3617, 0.8996], ["Al", 0.1697, 0.0088, 0.647], ["Al", 0.0447, 0.2156, 0.5914], ["O", 0.4333, 0.4192, 0.916], ["O", 0.5361, 0.4416, 0.6631], ["O", 0.5473, 0.273, 0.8598], ["O", 0.7856, 0.3987, 0.7601], ["O", 0.4931, 0.7711, 0.5119], ["O", 0.1872, 0.5311, 0.7477], ["Al", 0.5786, 0.7202, 0.6094], ["Al", 0.5925, 0.9402, 0.6749], ["Al", 0.4367, 0.8059, 0.8267], ["Al", 0.262, 0.2067, 0.6069], ["Al", 0.4848, 0.5721, 0.8531], ["Al", 0.3549, 0.5609, 0.5647], ["O", 0.8823, 0.2756, 0.9638], ["O", 0.6406, 0.0728, 0.7469], ["O", 0.8103, 0.8015, 0.7295], ["O", 0.0292, 0.414, 0.7196], ["O", 0.2663, 0.6819, 0.5486], ["Al", 0.3432, 0.646, 0.6391], ["O", 0.0952, 0.6417, 0.837], ["Al", 0.2287, 0.6775, 0.8525], ["O", 0.7345, 0.4299, 0.544], ["Al", 0.8572, 0.1303, 0.7828], ["Al", 0.4216, 0.4136, 0.5077], ["O", 0.3598, 0.7817, 0.9682]]}, "definitions": "The barrier for holes is the channel's valence edge less the insulator's, and that for electrons is the insulator's conduction edge less the channel's. By our own rule, the glass's valence edge passes over one filled level for every 20 anions, which in oxides usually puts it 0.2 to 0.7 eV under the highest, and with nitrogen can put it further. Its conduction edge passes over up to as many empty levels that are spread over fewer than ten atoms.", "run_times": ["r²SCAN and HSE06 on the channel's crystal in our DFT code (8 atoms): 279 s on 16 vCPUs (AMD EPYC).", "melt, quench and vibrations of the glass with PET-MAD, 6 runs (124 atoms): 1,336 to 3,092 s each on 4 vCPUs (AMD EPYC, Intel Xeon).", "r²SCAN relaxation of the glass in our DFT code, 6 runs (124 atoms): 96 to 401 s each on 16 vCPUs (AMD EPYC, Intel Xeon).", "levels of the glass in our DFT code, once with HSE06 and twice with dielectric-dependent PBE0, 6 runs (124 atoms): 102 to 258 s each on 16 vCPUs (AMD EPYC, Intel Xeon).", "melt and quench of the insulator on the channel with PET-MAD, 10 runs (272 atoms): 821 to 1,471 s each on 16 vCPUs (AMD EPYC, Intel Xeon).", "r²SCAN relaxation of the stack in our DFT code, 10 runs (272 atoms): 190 to 401 s each on 16 vCPUs (AMD EPYC)."]}